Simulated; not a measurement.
{"formula": "CeRu3B2", "space_group": "P6/mmm", "property": "electric field gradients and quadrupole couplings", "method": {"name": "r²SCAN", "program": "dft", "known_error": "In our tests on 74 crystals, 83 quadrupole couplings of various elements lay typically 10% from the measured ones, and within 25% four times in five, though small ones can be far off."}, "notes": ["The gradients are for atoms at rest. Vzz is the tensor's principal value of largest size. A coupling is the size of eQVzz/h, for the isotope's tabulated quadrupole moment Q (Stone, IAEA, INDC(NDS)-0833, 2021).", "Spin–orbit coupling is left out, which can move the gradients at and beside Ce. In our tests it moved some heavy elements' by next to nothing, and Bi's in Bi₂Se₃ by over half.", "The remaining notes are on the crystal's structure and ground state.", "r²SCAN leaves the 4f electron of trivalent Ce at the Fermi level, which can make an insulator a metal. A partly filled 4f shell has several states in r²SCAN, and a calculation can end in one that is up to 0.1 eV per atom above the lowest."], "caution": "Some of these results are doubtful; see the notes after them.", "values": {"sites": {"Ce": {"Vzz_1e21_V_per_m2": null}, "Ru": {"Vzz_1e21_V_per_m2": -7.34, "asymmetry": 0.99, "isotope": "101Ru", "quadrupole_coupling_size_MHz": 81.7, "highest_NQR_line_MHz": 21.6}, "B": {"Vzz_1e21_V_per_m2": -0.11, "asymmetry": 0.0, "Vzz_axis": "along c", "isotope": "11B", "quadrupole_coupling_size_MHz": 0.104, "highest_NQR_line_MHz": 0.052}}}, "structure": {"cell": {"a": 5.511, "c": 2.998}, "sites": [["Ce", "1a", 0, 0, 0], ["Ru", "3g", 0.5, 0, 0.5], ["B", "2c", "1/3", "2/3", 0]], "relaxed_in": "r²SCAN", "starting_structure": "a measured one from the Crystallography Open Database"}, "ground_state": {"method": "r²SCAN", "program": "dft", "energy_above_hull_meV_per_atom": 0, "magnetic_order": "none"}, "notes_on_the_results": {"notes": ["In 10²¹ V/m², Vzz comes out as +40.6 (asymmetry 0.00) at Ce. That isn't given as a value, since the f shell may be partly filled, and this calculation can't be relied on for which of its orbitals are filled.", "By Löwdin's projections, B's p orbital along the axis of Vzz holds 0.84 electrons, and the two across it 0.84 each on average. These counts move charge from anions to cations, so they compare only between sites with like neighbours, and to about 0.03 electron. In our tests an imbalance of under 0.2 electron followed the gradient poorly.", "At Ru, a coarser mesh of k-points may change the gradient by up to a quarter, or by 0.04 × 10²¹ V/m² where it is small.", "Where the asymmetry is near 1, Vzz's sign and axis say little."]}, "run_times": {"this_property": ["r²SCAN single point with electric field gradients, 2 runs (6 atoms): 41 s (3,024 k-points) and 82 s (6,075 k-points) on 4 vCPUs (AMD EPYC).", "r²SCAN single point (6 atoms, 1,377 k-points): 24 s on 4 vCPUs (AMD EPYC).", "Together these used 9.8 vCPU-minutes."]}}